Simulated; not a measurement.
{"film": "amorphous In–Ga–Zn oxide (In:Ga:Zn = 3:1:1)", "defect": "one N in place of an O", "series": "N atoms in place of O in amorphous In–Ga–Zn oxide (In:Ga:Zn = 3:1:1), from site to site", "method": "Plane-wave PAW DFT in our DFT code, at the one k-point (¼, ¼, ¼) and at the film's own fixed lattice. r²SCAN found the structures, with the middle of a smooth cutoff at 330 eV in the searches and then at 540 eV. HSE06, DD-PBE0 and HISS are single points at those structures, at 510 eV. DD-PBE0 has 1/ε∞ = 0.26 of exact exchange, by the film's calculated ε∞, and HISS is a double range-separated hybrid. An even number of electrons was relaxed without spin, and then tested for a lower magnetic state in r²SCAN, but not in the hybrids. \"HSE06, relaxed\" is no single point, but has each structure converged again in HSE06. At each charge DFT relaxed starting structures about the site. Where a first round of those gave a form of the wanted sort, with an even number of electrons, a learned potential proposed more. The lowest form of that sort was taken, which needn't be the lowest in the cell. Where hops were searched, it then settled, step by step, into any lower minimum that it reaches with its charge kept, either over less than 0.2 eV or, if that minimum is no hop away, by a way no higher than its lowest hop. The film wasn't annealed about it. At −1 it's the ion N³⁻ at the chosen O's site, or within 2.5 Å of it. At 0 that N has one hole, and at +1 it's bonded to a neighbouring O, wherever the two then lie. A lone N with two holes, or one that is bonded to several O, wasn't searched. A single hole counts as trapped if two atoms have at least 0.45 of its spin in r²SCAN, by Hirshfeld's moments. r²SCAN tends to spread a hole, and to distort the film too little about it. It may find none where a hybrid would, and the hybrids' single points may bind one too weakly. That, or a missed form, would make the correlation energy U too low. A formation energy has the Fermi level at the same method's conduction edge, counts N from ½N₂ and O from ½O₂ at rest, and has Kumagai and Oba's correction for a charge's images. A level (q/q′) is the Fermi level at which those charges' lowest forms tie. Unless they say otherwise, levels are counted from the same method's conduction edge in the perfect cell, with its atoms at rest, so a positive one is in the band. The valence edge is that cell's highest filled level, and a level under it means that the holes would rather be in the band. Two charges' forms may lie at different places, and what is calculated from both then includes the energy of that move. The edges are from a 2×2×2 mesh through Γ. Electrons that spread over more than a quarter of the atoms are the band's, and give no value. Atoms' charges and spins, lengths and harmonic wavenumbers are r²SCAN's, the last with all but the defect's own atoms held. A free energy adds the ideal gases, those atoms' modes and an O₂'s spin states, less the chosen O's three modes for each O of the film that those atoms include or replace, and no other change in the film's vibrations or edges. To see whether the glass itself had relaxed, each of r²SCAN's forms was undone and relaxed, which can miss a gain. A form one hop away wasn't, and may include one. It's the end of a hop that was recorded, and others may end lower. In, Ga and Zn count as bonded to O, F or N within 2.65, 2.35 and 2.5 Å, and to Cl within 0.35 more. Two anions are bonded within 2.1 Å, or 2.3 with Cl. A metal's count of O leaves out an added O₂. Its bond to O is broken or made if it passes that length by 0.15 Å on both sides. Coordinates are in Å from the middle of the defect's anions, or from the O that has most of a lone hole, as are a form's distances to the chosen site and to other forms. The film's change leaves out any atom that is added or taken out, with its bonds.", "film's_making": "The film is modelled by 8 cubic, periodic and stoichiometric cells of 168 atoms, with no surface and no hydrogen of their own. A learned potential cooled each from a melt, at 10 K/ps from 1,900 to 700 K, at no pressure. r²SCAN relaxed the cells to zero pressure, though a cube keeps a shear stress of about 1 GPa, and aged them: it put a vacancy (neutral, and +2) or a proton at each O, or a hydride beside each metal atom, relaxed, undid that and relaxed again, and kept any form that was over 0.04 eV lower with no O–O or metal–metal bond. A wider search can still find lower ones. A sputtered or ALD film isn't made so, and its structure may differ.", "known_errors": "At 30 sites of ten such defects in three compositions, r²SCAN's search was repeated with up to twice the starts and other random shakes. Of their 55 forms, 51 kept their energy within 0.05 eV. The other four differed by 0.3 to 0.5 eV (20 to 35% of r²SCAN's mean gap), two each way, so a search can miss a lower form. In cells four times as large, relaxed again in r²SCAN at the lower cutoff and with no new search, 55 formation energies moved by 0.13 eV, and 39 levels by 0.12 (root mean squares; both about 9% of that gap). Those of charged added O, of two holes and of two trapped electrons moved by up to 0.5. At the same structures, 16 r²SCAN levels differed in VASP by 0.04 eV, and 47 formation energies by 0.08 (root mean squares; 3 and 6% of that gap). From each method's conduction edge, 27 two-electron levels of added O, and of N, F or Cl in an O's place, lay on average 0.60 eV higher in r²SCAN than in the RPA with G₀W₀'s edge, and 0.42 higher in HSE06 (20 and 14% of G₀W₀'s gap). DD-PBE0's and HISS's differed from the RPA's by 2 and 4% of it (root mean squares).", "lab_check": "No energy or level of this defect in an amorphous film was compared with a measurement, so those and their trends with composition are unchecked. In crystals, the enthalpies of making Zn₃N₂, GaN and InN from their metals' oxides and N₂, with O₂ given off, were compared with measured ones, at 298 K and with r²SCAN's harmonic modes. HSE06's were 8% too low (0.39 eV for each N; a root mean square), which misses our bar of 0.2 eV, DD-PBE0's 8%, r²SCAN's 6% and HISS's 3%. HSE06's changes between metals were off by 22% of the measured changes, within our bar of 50%. In crystalline ZnO, the (0/−1) level's depth under the conduction edge was compared with a measured optical threshold. HSE06's was 45% too shallow (0.95 eV), which misses our bar of 0.3 eV, r²SCAN's 72%, DD-PBE0's 30% and HISS's 27%, though a threshold can overstate a level's depth. There HSE06 puts most of the neutral form's hole on N, as is observed. The level's change between oxides is unchecked. HSE06's gap of amorphous InGaZnO₄ is 21% under measured ones, and DD-PBE0's and HISS's are 8 to 9% over.", "cell": {"atoms": "In42 Ga14 Zn14 O98", "side_Å": 13.01, "film's_density_g/cm³": 6.27}, "site": "cell 4, site 160 (In3Ga), an O that was chosen at random, apart from its cell's others", "that_O_in_the_perfect_film": {"its_metals_(and_how_many_O_each_has)": "Ga at 2.00 Å (5 O), In at 2.19 Å (6 O), In at 2.32 Å (6 O), In at 2.34 Å (6 O)", "Bader_charge_e": -1.32, "electron's_potential_energy_over_the_mean_at_O_eV": 0.06, "atoms_within_3.5_Å_of_it_xyz": "O 0.00 0.00 0.00; Ga -0.51 -0.43 1.89; In 1.53 -1.57 0.05; In -1.84 -1.28 -0.59; In 0.55 2.14 0.79; O 1.40 -0.94 2.10; O -0.65 -2.57 0.77; In -0.71 1.44 -2.27; O -2.36 -0.64 1.39; O -0.12 1.27 2.60; O 1.79 2.13 -0.91; O -2.49 0.48 -1.48; O -1.20 2.64 -0.53; O 1.40 -2.44 -1.85; O -0.47 -0.28 -3.41"}, "cell's_gap_eV": {"r²SCAN": 1.3, "HSE06": 2.39, "DD-PBE0": 3.17, "HISS": 3.3, "HSE06, relaxed": 2.48}, "calculated_static_permittivity_in_the_correction": 13.9, "charges": [{"charge": "+1", "starting_structures": "33", "it_is": "N bonded to an O", "bonds": ["O–N at 1.529 Å"], "its_anions": [{"atom": "O", "its_metals_(and_how_many_O_each_has)": "In at 2.17 Å (5 O), In at 2.29 Å (6 O)", "Bader_charge_e": -0.89}, {"atom": "N", "its_metals_(and_how_many_O_each_has)": "Ga at 1.92 Å (4 O), In at 2.09 Å (4 O), In at 2.11 Å (4 O)", "Bader_charge_e": -0.89}], "from_the_chosen_site_Å": 2.1, "film's_change": {"furthest_move": "In by 0.43 Å", "bonds_made": "1 Ga–O"}, "atoms_within_3.5_Å_xyz": "O -0.13 -0.68 0.33; N 0.13 0.68 -0.33; Ga -0.15 1.57 1.35; In 2.19 0.37 -0.47; In -1.72 0.90 -1.31; O -2.06 1.33 0.81; In -0.36 -2.52 -0.80; O -1.04 -1.10 -2.20; O 1.94 1.12 1.60; In -1.90 -0.96 1.76; O -0.61 0.38 2.78; O 1.92 -0.55 -2.40; O -1.65 -2.87 0.79; O 1.23 -2.19 2.34; In 1.48 -0.21 3.16", "its_own_atoms'_wavenumbers_cm⁻¹": [775, 747, 631, 454, 261, 242], "highest_filled_Kohn–Sham_level,_where_it's_over_the_valence_edge_and_lies_at_the_defect,_from_the_conduction_edge_eV": {"HSE06": -2.16, "DD-PBE0": -2.94, "HISS": -3.05, "HSE06, relaxed": -2.09}, "formation_energy_eV": {"r²SCAN": 5.71, "HSE06": 5.7, "DD-PBE0": 6.06, "HISS": 6.27, "HSE06, relaxed": 5.71}, "of_which_the_images'_correction_in_r²SCAN_eV": 0.1, "to_add_for_a_free_energy_eV": {"against": "1 bar of N₂ and 0.2 bar of O₂", "100 °C": -0.03}}, {"charge": "0", "starting_structures": "8, of which 1 shared their charge with a band, or had no bond to hold it", "its_anions": [{"atom": "N", "its_metals_(and_how_many_O_each_has)": "Ga at 2.00 Å (4 O), In at 2.25 Å (5 O), In at 2.27 Å (5 O), In at 2.41 Å (5 O)", "Bader_charge_e": -1.26, "spin": 0.65}], "atoms_with_at_least_0.1_of_the_hole's_spin": [{"atom": "N", "its_metals_(and_how_many_O_each_has)": "Ga at 2.00 Å (4 O), In at 2.25 Å (5 O), In at 2.27 Å (5 O), In at 2.41 Å (5 O)", "Bader_charge_e": -1.26, "spin": 0.65, "is_the_defect's_own_atom": true}, {"atom": "O", "its_metals_(and_how_many_O_each_has)": "Ga at 2.02 Å (4 O), In at 2.14 Å (6 O), In at 2.14 Å (5 O), In at 2.26 Å (6 O)", "Bader_charge_e": -1.27, "spin": 0.1, "from_the_first_Å": 2.6, "is_the_defect's_own_atom": false}, {"atom": "O", "its_metals_(and_how_many_O_each_has)": "Ga at 1.82 Å (4 O), In at 2.07 Å (5 O), In at 2.18 Å (5 O)", "Bader_charge_e": -1.24, "spin": 0.1, "from_the_first_Å": 2.84, "is_the_defect's_own_atom": false}], "from_the_chosen_site_Å": 0.12, "film's_change": {"furthest_move": "O by 0.15 Å"}, "atoms_within_3.5_Å_xyz": "N 0.00 0.00 0.00; Ga -0.56 -0.41 1.88; In 1.51 -1.68 -0.04; In 0.56 2.08 0.73; In -1.85 -1.43 -0.60; O 1.38 -0.98 1.98; In -0.66 1.36 -2.35; O -2.39 0.36 -1.49; O -2.41 -0.76 1.37; O -0.66 -2.72 0.70; O -1.21 2.59 -0.63; O -0.10 1.25 2.66; O 1.82 2.11 -0.98; Ga -2.95 1.77 -0.50; O 1.39 -2.54 -1.94", "formation_energy_eV": {"r²SCAN": 4.94, "HSE06": 5.02, "DD-PBE0": 5.04, "HISS": 5.17, "HSE06, relaxed": 5.02}}, {"charge": "−1", "starting_structures": "25", "it_is": "a nitride ion", "its_anions": [{"atom": "N", "its_metals_(and_how_many_O_each_has)": "Ga at 2.07 Å (4 O), In at 2.17 Å (5 O), In at 2.29 Å (5 O), In at 2.30 Å (5 O), In at 2.44 Å (5 O)", "Bader_charge_e": -1.58}], "from_the_chosen_site_Å": 0.14, "film's_change": {"furthest_move": "In by 0.22 Å"}, "atoms_within_3.5_Å_xyz": "N 0.00 0.00 0.00; Ga -0.51 -0.45 1.95; In 1.54 -1.52 0.11; In 0.55 2.04 0.89; In -1.82 -1.32 -0.45; In -0.66 1.22 -2.01; O 1.41 -0.99 2.23; O -0.70 -2.66 0.92; O -2.39 -0.71 1.54; O -1.24 2.62 -0.41; O -2.60 0.41 -1.38; O 1.91 2.20 -0.72; O -0.13 1.22 2.77; O -0.48 -0.39 -3.32; O 1.45 -2.53 -1.75", "its_own_atoms'_wavenumbers_cm⁻¹": [544, 464, 433], "highest_filled_Kohn–Sham_level,_where_it's_over_the_valence_edge_and_lies_at_the_defect,_from_the_conduction_edge_eV": {"r²SCAN": -0.8, "HSE06": -1.64, "DD-PBE0": -2.41, "HISS": -2.43, "HSE06, relaxed": -1.7}, "formation_energy_eV": {"r²SCAN": 4.34, "HSE06": 4.14, "DD-PBE0": 3.82, "HISS": 4.01, "HSE06, relaxed": 4.09}, "of_which_the_images'_correction_in_r²SCAN_eV": 0.12, "to_add_for_a_free_energy_eV": {"against": "1 bar of N₂ and 0.2 bar of O₂"}}], "between_the_charges'_forms_in_r²SCAN_Å": {"+1 and 0": 2.2, "+1 and −1": 2.2, "0 and −1": 0.2}, "levels_from_the_conduction_edge_eV": {"(+1/−1)": {"r²SCAN": -0.68, "HSE06": -0.78, "DD-PBE0": -1.12, "HISS": -1.13, "HSE06, relaxed": -0.81}, "(+1/0)": {"r²SCAN": -0.77, "HSE06": -0.67, "DD-PBE0": -1.02, "HISS": -1.1, "HSE06, relaxed": -0.7}, "(0/−1)": {"r²SCAN": -0.6, "HSE06": -0.89, "DD-PBE0": -1.22, "HISS": -1.16, "HSE06, relaxed": -0.93}}, "those_levels_over_the_valence_edge_eV": {"(+1/−1)": {"r²SCAN": 0.62, "HSE06": 1.61, "DD-PBE0": 2.05, "HISS": 2.17, "HSE06, relaxed": 1.67}, "(+1/0)": {"r²SCAN": 0.54, "HSE06": 1.72, "DD-PBE0": 2.15, "HISS": 2.2, "HSE06, relaxed": 1.79}, "(0/−1)": {"r²SCAN": 0.71, "HSE06": 1.5, "DD-PBE0": 1.95, "HISS": 2.14, "HSE06, relaxed": 1.56}}, "correlation_energy_U,_the_second_electron's_level_less_the_first's_eV": {"r²SCAN": 0.17, "HSE06": -0.21, "DD-PBE0": -0.2, "HISS": -0.06, "HSE06, relaxed": -0.23}, "stablest_of_these_charges_at_the_conduction_edge,_before_any_hop": {"r²SCAN": "−1", "HSE06": "−1", "DD-PBE0": "−1", "HISS": "−1", "HSE06, relaxed": "−1"}, "those_methods_agree_on_it": true, "formation_energy_of_this_site's_bare_vacancy,_before_any_settling_elsewhere,_by_charge_eV": {"+2": {"r²SCAN": 3.39, "HSE06": 3.48, "DD-PBE0": 4.2, "HISS": 4.61, "HSE06, relaxed": 3.55}, "0": {"r²SCAN": 4.45, "HSE06": 4.23, "DD-PBE0": 4.29, "HISS": 4.83, "HSE06, relaxed": 4.2}}, "energy_of_filling_it_from_½N₂,_with_electrons_at_the_conduction_edge_eV": {"from charge 0 to −1": {"r²SCAN": -0.11, "HSE06": -0.09, "DD-PBE0": -0.47, "HISS": -0.82, "HSE06, relaxed": -0.11}, "from charge +2 to −1": {"r²SCAN": 0.95, "HSE06": 0.66, "DD-PBE0": -0.38, "HISS": -0.6, "HSE06, relaxed": 0.54}}, "note_on_the_runs": "A run of rough relaxations has up to four, with the time of all and the steps of the longest.", "run_times": ["rough r²SCAN relaxations of a search, in our DFT code, 27 runs (168 atoms): 148 to 2,134 s each on 4 vCPUs (AMD EPYC, Intel Xeon).", "relaxations with a learned potential, and not DFT, 2 runs (168 atoms): 6 s each on one shared H100.", "r²SCAN relaxation and single point, in our DFT code, 3 runs (168 atoms): 169 to 265 s each on 8 vCPUs (AMD EPYC).", "single points in HSE06, DD-PBE0, HISS, with the search for lower states, in our DFT code, 3 runs (168 atoms): 57 to 107 s each on one H100.", "HSE06 relaxation and single point, in our DFT code, 3 runs (168 atoms): 25 to 59 s each on one H100.", "r²SCAN force constants by finite differences, in our DFT code, 3 runs (168 atoms): 176 to 1,009 s each on 8 vCPUs (AMD EPYC, Intel Xeon).", "the molecule N₂ in each method, with its modes, in our DFT code (2 atoms): 130 s on 8 vCPUs (AMD EPYC).", "the molecule O₂ in each method, in our DFT code (2 atoms): 46 s on one H200.", "rough r²SCAN relaxations of a search, in our DFT code (168 atoms): 7 s on one H200.", "r²SCAN relaxation and single point, in our DFT code (168 atoms): 14 s on one H200.", "single points in HSE06, DD-PBE0, HISS, with the search for lower states, in our DFT code (168 atoms): 46 s on one H200.", "HSE06 relaxation and single point, in our DFT code (168 atoms): 28 s on one H200.", "single points in r²SCAN, HSE06, DD-PBE0, HISS, with the search for lower states, in our DFT code (168 atoms): 146 s on one H200.", "single points in HSE06, with the search for lower states, in our DFT code (168 atoms): 36 s on one H200."]}